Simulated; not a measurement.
{"series": "Ions by the loss of O from Ta(O)Hₙ, in the gas", "what_changes": "the number of H ligands, n", "about": "These values are gathered from the members' own records, and the series may have further members that aren't given here. A pair of members is compared in the methods that have both. The methods disagree on it if two put it in opposite orders, each by more than any stated margin, and it's otherwise too close to tell if one is within that margin. Signs are counted likewise. A percentage is null where the mean size is within the margin. Agreement between methods doesn't show that they're right.", "quantities": [{"quantity": "the threshold at 0 K of dissociative attachment, with the electron on what is lost, in eV", "methods_and_checks": ["A threshold is the least energy that an electron has to bring for the parts at rest, with no barrier or resonance calculated, and a negative one means that the step gives out energy. Single points in PySCF, in a triple-zeta basis with diffuse functions (quadruple zeta for CCSD(T)), on ωB97X-D3(BJ) structures, with a shared spin–orbit shift and, unless the value is vertical, zero-point energy. A member may never have been made. Each ion has the lowest form that any start reached. Other isomers weren't searched for, and may lie lower. Thresholds of attachment aren't checked against measurements."], "members": [{"member": "e⁻ + TaO → Ta + O⁻", "note": "ωB97M-V is 0.38 eV from CCSD(T) for this value, so the main value is unsure. The spin–orbit shift, which is only rough for a transition metal's ions, is 0.18 eV for this value. Its own record has more doubts.", "ωB97M-V": 6.21, "PBE0-D3(BJ)": 6.39, "r²SCAN-D4": 6.66, "B2GP-PLYP-D3(BJ)": 6.68, "CCSD(T)": 6.59}, {"member": "e⁻ + Ta(O)H → TaH + O⁻", "note": "The methods disagree on the spin of TaH: the quintet is lower in PBE0-D3(BJ) and r²SCAN-D4, by up to 0.21 eV. The relaxed TaH is taken as the triplet in every method. The spin–orbit shift, which is only rough for a transition metal's ions, is 0.30 eV for this value. Its own record has more doubts.", "ωB97M-V": 6.33, "PBE0-D3(BJ)": 6.74, "r²SCAN-D4": 6.8, "B2GP-PLYP-D3(BJ)": 6.8, "CCSD(T)": 6.6}, {"member": "e⁻ + Ta(O)H2 → TaH2 + O⁻", "note": "The doublet of TaH2 lies too close to its quartet to be sure of its spin.", "ωB97M-V": 6.93, "PBE0-D3(BJ)": 6.93, "r²SCAN-D4": 7.11, "B2GP-PLYP-D3(BJ)": 7.34, "CCSD(T)": 7.21}], "agreement": {"margin": 0.05, "all methods": {"on_each_member's_sign": {"agree": 3, "disagree": 0}, "on_each_pair's_order": {"agree": 2, "disagree": 0, "too_close_to_tell": 1}}, "PBE0-D3(BJ) against ωB97M-V": {"on_each_member's_sign": {"agree": 3, "disagree": 0}, "on_each_pair's_order": {"agree": 3, "disagree": 0}, "mean_difference": 0.197, "mean_absolute_difference_as_percent_of_the_mean_size": 3.0, "mean_absolute_difference_in_changes_between_members_as_percent_of_their_mean_size": 56.9}, "r²SCAN-D4 against ωB97M-V": {"on_each_member's_sign": {"agree": 3, "disagree": 0}, "on_each_pair's_order": {"agree": 3, "disagree": 0}, "mean_difference": 0.367, "mean_absolute_difference_as_percent_of_the_mean_size": 5.6, "mean_absolute_difference_in_changes_between_members_as_percent_of_their_mean_size": 40.3}, "B2GP-PLYP-D3(BJ) against ωB97M-V": {"on_each_member's_sign": {"agree": 3, "disagree": 0}, "on_each_pair's_order": {"agree": 3, "disagree": 0}, "mean_difference": 0.45, "mean_absolute_difference_as_percent_of_the_mean_size": 6.9, "mean_absolute_difference_in_changes_between_members_as_percent_of_their_mean_size": 8.3}, "CCSD(T) against ωB97M-V": {"on_each_member's_sign": {"agree": 3, "disagree": 0}, "on_each_pair's_order": {"agree": 2, "disagree": 0, "too_close_to_tell": 1}, "mean_difference": 0.31, "mean_absolute_difference_as_percent_of_the_mean_size": 4.8, "mean_absolute_difference_in_changes_between_members_as_percent_of_their_mean_size": 15.3}}}, {"quantity": "the threshold at 0 K of dissociative ionisation, in eV", "methods_and_checks": ["A threshold is the least energy that an electron has to bring for the parts at rest, with no barrier or resonance calculated, and a negative one means that the step gives out energy. Single points in PySCF, in a triple-zeta basis with diffuse functions (quadruple zeta for CCSD(T)), on ωB97X-D3(BJ) structures, with a shared spin–orbit shift and, unless the value is vertical, zero-point energy. A member may never have been made. Each ion has the lowest form that any start reached. Other isomers weren't searched for, and may lie lower. The check that follows covers only the members that are marked as within it. On 16 measured thresholds of dissociative ionisation (of halomethanes, three hydrides and three carbonyls), ωB97M-V is off by a mean of 0.25 eV (2.1%), which passes the limit of 3% that was set beforehand, as do its trends."], "members": [{"member": "e⁻ + TaO → Ta⁺ + O + 2 e⁻", "note": "CCSD(T) is unsure, since its triples move it by 0.81 eV for this value. One determinant may give only part of the spin–orbit lowering of the free Ta⁺, so thresholds that produce it may be too high.", "ωB97M-V": 15.39, "PBE0-D3(BJ)": 15.16, "r²SCAN-D4": 15.4, "B2GP-PLYP-D3(BJ)": 15.67, "CCSD(T)": 15.62}, {"member": "e⁻ + Ta(O)H → TaH⁺ + O + 2 e⁻", "note": "CCSD(T) is unsure, since its triples move it by 0.64 eV for this value. The singlet of Ta(O)H lies too close to its triplet to be sure of its spin.", "ωB97M-V": 15.13, "PBE0-D3(BJ)": 15.2, "r²SCAN-D4": 15.5, "B2GP-PLYP-D3(BJ)": 15.4, "CCSD(T)": 15.31}, {"member": "e⁻ + Ta(O)H2 → TaH2⁺ + O + 2 e⁻", "note": "CCSD(T) is unsure, since its triples move it by 0.61 eV for this value.", "ωB97M-V": 15.75, "PBE0-D3(BJ)": 15.75, "r²SCAN-D4": 16.08, "B2GP-PLYP-D3(BJ)": 16.02, "CCSD(T)": 15.96}], "agreement": {"margin": 0.05, "all methods": {"on_each_member's_sign": {"agree": 3, "disagree": 0}, "on_each_pair's_order": {"agree": 2, "disagree": 1}}, "PBE0-D3(BJ) against ωB97M-V": {"on_each_member's_sign": {"agree": 3, "disagree": 0}, "on_each_pair's_order": {"agree": 2, "disagree": 0, "too_close_to_tell": 1}, "mean_difference": -0.0533, "mean_absolute_difference_as_percent_of_the_mean_size": 0.6, "mean_absolute_difference_in_changes_between_members_as_percent_of_their_mean_size": 48.4}, "r²SCAN-D4 against ωB97M-V": {"on_each_member's_sign": {"agree": 3, "disagree": 0}, "on_each_pair's_order": {"agree": 2, "disagree": 1}, "mean_difference": 0.237, "mean_absolute_difference_as_percent_of_the_mean_size": 1.5, "mean_absolute_difference_in_changes_between_members_as_percent_of_their_mean_size": 58.1}, "B2GP-PLYP-D3(BJ) against ωB97M-V": {"on_each_member's_sign": {"agree": 3, "disagree": 0}, "on_each_pair's_order": {"agree": 3, "disagree": 0}, "mean_difference": 0.273, "mean_absolute_difference_as_percent_of_the_mean_size": 1.8, "mean_absolute_difference_in_changes_between_members_as_percent_of_their_mean_size": 1.6}, "CCSD(T) against ωB97M-V": {"on_each_member's_sign": {"agree": 3, "disagree": 0}, "on_each_pair's_order": {"agree": 3, "disagree": 0}, "mean_difference": 0.207, "mean_absolute_difference_as_percent_of_the_mean_size": 1.3, "mean_absolute_difference_in_changes_between_members_as_percent_of_their_mean_size": 8.1}}}, {"quantity": "the threshold at 0 K of dissociative attachment, with the electron on what remains, in eV", "methods_and_checks": ["A threshold is the least energy that an electron has to bring for the parts at rest, with no barrier or resonance calculated, and a negative one means that the step gives out energy. Single points in PySCF, in a triple-zeta basis with diffuse functions (quadruple zeta for CCSD(T)), on ωB97X-D3(BJ) structures, with a shared spin–orbit shift and, unless the value is vertical, zero-point energy. A member may never have been made. Each ion has the lowest form that any start reached. Other isomers weren't searched for, and may lie lower. Thresholds of attachment aren't checked against measurements."], "members": [{"member": "e⁻ + TaO → Ta⁻ + O", "note": "The spin–orbit shift, which is only rough for a transition metal's ions, is 0.13 eV for this value. One determinant may give only part of the spin–orbit lowering of the free Ta⁻, so thresholds that produce it may be too high.", "ωB97M-V": 7.9, "PBE0-D3(BJ)": 7.62, "r²SCAN-D4": 7.93, "B2GP-PLYP-D3(BJ)": 8.26, "CCSD(T)": 8.01}, {"member": "e⁻ + Ta(O)H → TaH⁻ + O", "note": "The singlet of Ta(O)H lies too close to its triplet to be sure of its spin.", "ωB97M-V": 7.1, "PBE0-D3(BJ)": 7.22, "r²SCAN-D4": 7.52, "B2GP-PLYP-D3(BJ)": 7.52, "CCSD(T)": 7.2}, {"member": "e⁻ + Ta(O)H2 → TaH2⁻ + O", "note": "The methods disagree on the spin of TaH2⁻: the quintet is lower in PBE0-D3(BJ) and r²SCAN-D4, by up to 0.20 eV. The relaxed TaH2⁻ is taken as the triplet in every method. In the reference determinant of B2GP-PLYP-D3(BJ), TaH2⁻ is a mixture of spins (⟨S²⟩ is 2.36, against 2.00 for a pure triplet), which makes B2GP-PLYP-D3(BJ) less sure.", "ωB97M-V": 7.49, "PBE0-D3(BJ)": 7.5, "r²SCAN-D4": 7.82, "B2GP-PLYP-D3(BJ)": 7.9, "CCSD(T)": 7.55}], "agreement": {"margin": 0.05, "all methods": {"on_each_member's_sign": {"agree": 3, "disagree": 0}, "on_each_pair's_order": {"agree": 3, "disagree": 0}}, "PBE0-D3(BJ) against ωB97M-V": {"on_each_member's_sign": {"agree": 3, "disagree": 0}, "on_each_pair's_order": {"agree": 3, "disagree": 0}, "mean_difference": -0.05, "mean_absolute_difference_as_percent_of_the_mean_size": 1.8, "mean_absolute_difference_in_changes_between_members_as_percent_of_their_mean_size": 50.0}, "r²SCAN-D4 against ωB97M-V": {"on_each_member's_sign": {"agree": 3, "disagree": 0}, "on_each_pair's_order": {"agree": 3, "disagree": 0}, "mean_difference": 0.26, "mean_absolute_difference_as_percent_of_the_mean_size": 3.5, "mean_absolute_difference_in_changes_between_members_as_percent_of_their_mean_size": 48.8}, "B2GP-PLYP-D3(BJ) against ωB97M-V": {"on_each_member's_sign": {"agree": 3, "disagree": 0}, "on_each_pair's_order": {"agree": 3, "disagree": 0}, "mean_difference": 0.397, "mean_absolute_difference_as_percent_of_the_mean_size": 5.3, "mean_absolute_difference_in_changes_between_members_as_percent_of_their_mean_size": 7.5}, "CCSD(T) against ωB97M-V": {"on_each_member's_sign": {"agree": 3, "disagree": 0}, "on_each_pair's_order": {"agree": 3, "disagree": 0}, "mean_difference": 0.09, "mean_absolute_difference_as_percent_of_the_mean_size": 1.2, "mean_absolute_difference_in_changes_between_members_as_percent_of_their_mean_size": 6.2}}}]}